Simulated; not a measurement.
{"formula": "Hf6NiAs2", "space_group": "P-62m", "property": "relaxed structure and formation energy", "method": {"name": "r²SCAN", "program": "dft", "known_error": "On compounds other than oxides and halides in our tests, it missed measured formation enthalpies by 0.06 eV per atom and volumes by 1.6% on average. Its competing phases and elements may have used any of our builds. Put on one zero, their energies agreed within 0.13 meV per atom in nine of ten, but about one magnetic run in fifty ended in another state."}, "notes": ["A learned potential took the relaxation's first steps, and DFT finished it. No distortion of lower symmetry was looked for, except any that an order of spins or orbitals brings, so the crystal may be unstable against one.", "The values with spin–orbit coupling rest on a further run, with no atom moved. All the others leave it out.", "The hull is built from a list of measured and predicted phases of these elements, in the same method. Most of those were relaxed by a learned potential and then loosely by DFT, which in a few left the potential's cell as it was.", "In our tests the cohesive energies of 22 transition metals missed by 0.4 eV per atom on average, and a compound carries its elements' errors in proportion.", "The states at the Fermi level are averaged over about 0.1 eV.", "A label such as Hf1 counts that element's sites, in the structure's order.", "The formation energy is relative to hcp Hf, ferromagnetic fcc Ni and black As (not its usual form).", "Our list of phases has no other structure of this formula, so none was compared."], "values": {"formation_energy_eV_per_atom": -0.741, "energy_above_hull_meV_per_atom": 0, "cohesive_energy_eV_per_atom": 6.14, "band_gap_eV": 0.0, "states_at_fermi_level_per_eV_per_atom": 0.58, "unenhanced_sommerfeld_coefficient_mJ_per_K2_per_mol_of_atoms": 1.36, "density_g_per_cm3": 12.62, "volume_Å3_per_atom": 18.71, "magnetic_order": "none", "formation_energy_with_spin_orbit_eV_per_atom": -0.744, "band_gap_with_spin_orbit_eV": 0.0, "states_at_fermi_level_with_spin_orbit_per_eV_per_atom": 0.58, "dimensions_of_bonding": 3, "is_polar": false, "nearest_neighbours_Å": {"Hf–Ni": 2.55, "Hf–As": 2.84}, "neighbours": {"Hf1": "4 As at 2.86 Å, 1 Ni at 3.03 Å and 8 Hf (2 at 3.10, 4 at 3.18 and 2 at 3.54 Å)", "Hf2": "2 Ni at 2.55 Å (88° apart), 2 As at 2.84 Å and 10 Hf at 3.10 to 3.54 Å", "Ni": "9 Hf (6 at 2.55 and 3 at 3.03 Å)", "As": "9 Hf (3 at 2.84 and 6 at 2.86 Å)"}, "shortest_distances_of_other_pairs_Å": {"Ni–Ni": 3.54}, "lowest_mixture_of_other_formulas": [{"formula": "Hf3As", "space_group": "C2/c", "share_of_atoms": 0.444, "formation_energy_eV_per_atom": -0.719, "structure_is_from": "the Materials Project"}, {"formula": "Hf2As", "space_group": "Pnnm", "share_of_atoms": 0.333, "formation_energy_eV_per_atom": -0.904, "structure_is_from": "the Materials Project"}, {"formula": "HfNi", "space_group": "Cmcm", "share_of_atoms": 0.222, "formation_energy_eV_per_atom": -0.5, "structure_is_from": "the Materials Project"}], "energy_above_that_mixture_meV_per_atom": -9}, "structure": {"cell": {"a": 7.406, "c": 3.545}, "sites": [["Hf", "3f", 0.4087, 0, 0], ["Hf", "3g", 0.7526, 0, 0.5], ["Ni", "1a", 0, 0, 0], ["As", "2d", "1/3", "2/3", 0.5]], "relaxed_in": "r²SCAN", "before_relaxation": {"source": "a calculated one from the Alexandria database", "space_group": "P-62m", "cell": {"a": 7.448, "c": 3.554}, "sites": [["Hf", "3f", 0.4087, 0, 0], ["Hf", "3g", 0.7519, 0, 0.5], ["Ni", "1a", 0, 0, 0], ["As", "2d", "1/3", "2/3", 0.5]]}}, "notes_on_the_results": {"notes": ["Through its 4 As, Hf1 shares edges with 8 Hf, and corners with 16 Hf (Hf–As–Hf 68 to 142°). Through its 2 As, Hf2 shares edges with 2 Hf, and corners with 12 Hf (Hf–As–Hf 68 to 142°). That count leaves out Ni.", "The relaxed crystal is itself among the listed phases, one built by analogy with a form of Hf₆NiSb₂.", "No lower state came from starting with parallel spins."]}, "run_times": {"relaxation_and_ground_state": ["The learned potential PET-OMat, first guess at the structure, which DFT may not use (9 atoms): 12 s on 4 vCPUs (AMD EPYC).", "r²SCAN single point, 5 runs (9 atoms): from 14 s (250 k-points, light settings) to 35 s (250 k-points, spin-polarised, light settings) on 4 vCPUs (AMD EPYC), summing to 1.9 min.", "r²SCAN relaxation (9 atoms, 275 k-points, 6 steps): 42 s on 4 vCPUs (AMD EPYC).", "r²SCAN relaxation (9 atoms, 686 k-points, 3 steps): 12 s on 16 vCPUs (AMD EPYC).", "r²SCAN single point with band energies (9 atoms, 297 k-points, bands at 140 k-points): 15 s on 16 vCPUs (AMD EPYC).", "r²SCAN single point with density of states (9 atoms, 128 k-points, 1,024-point k-mesh for the density of states): 33 s on 4 vCPUs (AMD EPYC).", "r²SCAN+SOC single point with density of states (9 atoms, 128 k-points, 1,024-point k-mesh for the density of states): 31 s on 16 vCPUs (AMD EPYC).", "Together these used 29 vCPU-minutes."]}}